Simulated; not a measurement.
{"series": "on α-cristobalite SiO₂(101) with 4.9 single silanols per nm²: first AlCl₃ monomer binds at O–H and loses Cl as HCl; and in this step HY replaces the grafted group's Cl with Y, releasing HCl", "what_changes": "the molecule HY", "about": "These values are gathered from the members' own records, and the series may have further members that aren't given here. A pair of members is compared in the methods that have both. The methods disagree on it if two put it in opposite orders, each by more than any stated margin, and it's otherwise too close to tell if one is within that margin. Signs are counted likewise. A percentage is null where the mean size is within the margin. Agreement between methods doesn't show that they're right.", "quantities": [{"quantity": "the largest rise on the whole way from the reactants to the products, any desorption included, in eV", "methods_and_checks": [{"for": ["H₂O"], "about": "Plane-wave PAW DFT on slabs in the DFT code, with no zero-point terms. A learned potential proposed the structures, r²SCAN+rVV10 converged them, and any other method is a single point on those. This sort of step missed our check against measurements. Against 4 measured apparent activation energies, of silanes with silica's OH and of water with Al–CH₃, with zero-point terms added, r²SCAN+rVV10 was off by 0.27 eV on average (31% of their mean size), and too low in 2. On the same structures the error was 0.26 eV (30%) in HSE06-D3(BJ), 0.28 eV (33%) in rev-vdW-DF2, 0.48 eV (56%) in RPBE. Of 5 differences over 0.3 eV between those cases, r²SCAN+rVV10 had the right sign in 3, and was off by 0.45 eV (55%) on average. One reference was measured in supercritical CO₂, and one is our slope through two measured rates. No barrier of a metal precursor, or on a nitride, was checked. As a rough test of energies, one molecule's ligand exchanges in r²SCAN+rVV10 released this share of a whole cycle's measured heat, which includes the film's condensation: 72% for Al₂O₃. RPBE has no dispersion term, so can put a state that dispersion binds, as it does a large adsorbed molecule, far too high. The methods' agreement is therefore also counted without it."}, {"for": ["NH₃"], "about": "Plane-wave PAW DFT on slabs in the DFT code, with no zero-point terms. A learned potential proposed the structures, r²SCAN+rVV10 converged them, and any other method is a single point on those. This sort of step missed our check against measurements. Against 4 measured apparent activation energies, of silanes with silica's OH and of water with Al–CH₃, with zero-point terms added, r²SCAN+rVV10 was off by 0.27 eV on average (31% of their mean size), and too low in 2. On the same structures the error was 0.26 eV (30%) in HSE06-D3(BJ), 0.28 eV (33%) in rev-vdW-DF2, 0.48 eV (56%) in RPBE. Of 5 differences over 0.3 eV between those cases, r²SCAN+rVV10 had the right sign in 3, and was off by 0.45 eV (55%) on average. One reference was measured in supercritical CO₂, and one is our slope through two measured rates. No barrier of a metal precursor, or on a nitride, was checked. As a rough test of energies, one molecule's ligand exchanges in r²SCAN+rVV10 released this share of a whole cycle's measured heat, which includes the film's condensation: 72% for Al₂O₃. RPBE has no dispersion term, so can put a state that dispersion binds, as it does a large adsorbed molecule, far too high. The methods' agreement is therefore also counted without it. A value “on a cluster” is a hybrid's on the slab, corrected to the named method on a cluster that is cut from it, and so isn't independent of that hybrid's."}], "members": [{"member": "H₂O", "note": "Its own record lists a doubt.", "r²SCAN+rVV10": 1.23, "HSE06-D3(BJ)": 1.25, "rev-vdW-DF2": 1.14, "RPBE": 1.26, "ωB97M-V": 1.11}, {"member": "NH₃", "note": "No saddle was found. Its own record lists a doubt. Its path starts with a bond already parted, so its barrier may be only a later part's.", "r²SCAN+rVV10": 1.94, "CCSD(T) on a cluster": 1.9, "HSE06-D3(BJ)": 2.0, "rev-vdW-DF2": 1.81, "RPBE": 1.68, "ωB97M-V": 1.91}], "agreement": {"margin": 0.03, "all methods but RPBE and CCSD(T) on a cluster": {"on_each_member's_sign": {"agree": 2, "disagree": 0}, "on_each_pair's_order": {"agree": 1, "disagree": 0}}, "all methods": {"on_each_member's_sign": {"agree": 2, "disagree": 0}, "on_each_pair's_order": {"agree": 1, "disagree": 0}}, "HSE06-D3(BJ) against r²SCAN+rVV10": {"on_each_member's_sign": {"agree": 2, "disagree": 0}, "on_each_pair's_order": {"agree": 1, "disagree": 0}, "mean_difference": 0.04, "mean_absolute_difference_as_percent_of_the_mean_size": 2.5, "mean_absolute_difference_in_changes_between_members_as_percent_of_their_mean_size": 5.6}, "rev-vdW-DF2 against r²SCAN+rVV10": {"on_each_member's_sign": {"agree": 2, "disagree": 0}, "on_each_pair's_order": {"agree": 1, "disagree": 0}, "mean_difference": -0.11, "mean_absolute_difference_as_percent_of_the_mean_size": 6.9, "mean_absolute_difference_in_changes_between_members_as_percent_of_their_mean_size": 5.6}, "ωB97M-V against r²SCAN+rVV10": {"on_each_member's_sign": {"agree": 2, "disagree": 0}, "on_each_pair's_order": {"agree": 1, "disagree": 0}, "mean_difference": -0.075, "mean_absolute_difference_as_percent_of_the_mean_size": 4.7, "mean_absolute_difference_in_changes_between_members_as_percent_of_their_mean_size": 12.7}, "RPBE against r²SCAN+rVV10": {"on_each_member's_sign": {"agree": 2, "disagree": 0}, "on_each_pair's_order": {"agree": 1, "disagree": 0}, "mean_difference": -0.115, "mean_absolute_difference_as_percent_of_the_mean_size": 9.1, "mean_absolute_difference_in_changes_between_members_as_percent_of_their_mean_size": 40.8}}}, {"quantity": "the adsorption energy, in eV", "methods_and_checks": [{"for": ["H₂O"], "about": "Plane-wave PAW DFT on slabs in the DFT code, with no zero-point terms. A learned potential proposed the structures, r²SCAN+rVV10 converged them, and any other method is a single point on those. This sort of step missed our check against measurements. Against 4 measured apparent activation energies, of silanes with silica's OH and of water with Al–CH₃, with zero-point terms added, r²SCAN+rVV10 was off by 0.27 eV on average (31% of their mean size), and too low in 2. On the same structures the error was 0.26 eV (30%) in HSE06-D3(BJ), 0.28 eV (33%) in rev-vdW-DF2, 0.48 eV (56%) in RPBE. Of 5 differences over 0.3 eV between those cases, r²SCAN+rVV10 had the right sign in 3, and was off by 0.45 eV (55%) on average. One reference was measured in supercritical CO₂, and one is our slope through two measured rates. No barrier of a metal precursor, or on a nitride, was checked. As a rough test of energies, one molecule's ligand exchanges in r²SCAN+rVV10 released this share of a whole cycle's measured heat, which includes the film's condensation: 72% for Al₂O₃. RPBE has no dispersion term, so can put a state that dispersion binds, as it does a large adsorbed molecule, far too high. The methods' agreement is therefore also counted without it."}, {"for": ["NH₃"], "about": "Plane-wave PAW DFT on slabs in the DFT code, with no zero-point terms. A learned potential proposed the structures, r²SCAN+rVV10 converged them, and any other method is a single point on those. This sort of step missed our check against measurements. Against 4 measured apparent activation energies, of silanes with silica's OH and of water with Al–CH₃, with zero-point terms added, r²SCAN+rVV10 was off by 0.27 eV on average (31% of their mean size), and too low in 2. On the same structures the error was 0.26 eV (30%) in HSE06-D3(BJ), 0.28 eV (33%) in rev-vdW-DF2, 0.48 eV (56%) in RPBE. Of 5 differences over 0.3 eV between those cases, r²SCAN+rVV10 had the right sign in 3, and was off by 0.45 eV (55%) on average. One reference was measured in supercritical CO₂, and one is our slope through two measured rates. No barrier of a metal precursor, or on a nitride, was checked. As a rough test of energies, one molecule's ligand exchanges in r²SCAN+rVV10 released this share of a whole cycle's measured heat, which includes the film's condensation: 72% for Al₂O₃. RPBE has no dispersion term, so can put a state that dispersion binds, as it does a large adsorbed molecule, far too high. The methods' agreement is therefore also counted without it. A value “on a cluster” is a hybrid's on the slab, corrected to the named method on a cluster that is cut from it, and so isn't independent of that hybrid's."}], "members": [{"member": "H₂O", "note": "Its own record lists a doubt.", "r²SCAN+rVV10": -1.01, "HSE06-D3(BJ)": -0.96, "rev-vdW-DF2": -0.95, "RPBE": -0.59, "ωB97M-V": -0.89}, {"member": "NH₃", "note": "Its own record lists a doubt. In its adsorbed state a bond of the surface's own has already changed. Its path starts with a bond already parted, so its barrier may be only a later part's.", "r²SCAN+rVV10": -1.2, "CCSD(T) on a cluster": -1.16, "HSE06-D3(BJ)": -1.25, "rev-vdW-DF2": -1.14, "RPBE": -1.0, "ωB97M-V": -1.16}], "agreement": {"margin": 0.03, "all methods but RPBE and CCSD(T) on a cluster": {"on_each_member's_sign": {"agree": 2, "disagree": 0}, "on_each_pair's_order": {"agree": 1, "disagree": 0}}, "all methods": {"on_each_member's_sign": {"agree": 2, "disagree": 0}, "on_each_pair's_order": {"agree": 1, "disagree": 0}}, "HSE06-D3(BJ) against r²SCAN+rVV10": {"on_each_member's_sign": {"agree": 2, "disagree": 0}, "on_each_pair's_order": {"agree": 1, "disagree": 0}, "mean_difference": 0.0, "mean_absolute_difference_as_percent_of_the_mean_size": 4.5, "mean_absolute_difference_in_changes_between_members_as_percent_of_their_mean_size": 52.6}, "rev-vdW-DF2 against r²SCAN+rVV10": {"on_each_member's_sign": {"agree": 2, "disagree": 0}, "on_each_pair's_order": {"agree": 1, "disagree": 0}, "mean_difference": 0.06, "mean_absolute_difference_as_percent_of_the_mean_size": 5.4, "mean_absolute_difference_in_changes_between_members_as_percent_of_their_mean_size": 0.0}, "ωB97M-V against r²SCAN+rVV10": {"on_each_member's_sign": {"agree": 2, "disagree": 0}, "on_each_pair's_order": {"agree": 1, "disagree": 0}, "mean_difference": 0.08, "mean_absolute_difference_as_percent_of_the_mean_size": 7.2, "mean_absolute_difference_in_changes_between_members_as_percent_of_their_mean_size": 42.1}, "RPBE against r²SCAN+rVV10": {"on_each_member's_sign": {"agree": 2, "disagree": 0}, "on_each_pair's_order": {"agree": 1, "disagree": 0}, "mean_difference": 0.31, "mean_absolute_difference_as_percent_of_the_mean_size": 28.1, "mean_absolute_difference_in_changes_between_members_as_percent_of_their_mean_size": 115.8}}}, {"quantity": "the reaction energy, in eV", "methods_and_checks": [{"for": ["H₂O"], "about": "Plane-wave PAW DFT on slabs in the DFT code, with no zero-point terms. A learned potential proposed the structures, r²SCAN+rVV10 converged them, and any other method is a single point on those. This sort of step missed our check against measurements. Against 4 measured apparent activation energies, of silanes with silica's OH and of water with Al–CH₃, with zero-point terms added, r²SCAN+rVV10 was off by 0.27 eV on average (31% of their mean size), and too low in 2. On the same structures the error was 0.26 eV (30%) in HSE06-D3(BJ), 0.28 eV (33%) in rev-vdW-DF2, 0.48 eV (56%) in RPBE. Of 5 differences over 0.3 eV between those cases, r²SCAN+rVV10 had the right sign in 3, and was off by 0.45 eV (55%) on average. One reference was measured in supercritical CO₂, and one is our slope through two measured rates. No barrier of a metal precursor, or on a nitride, was checked. As a rough test of energies, one molecule's ligand exchanges in r²SCAN+rVV10 released this share of a whole cycle's measured heat, which includes the film's condensation: 72% for Al₂O₃. RPBE has no dispersion term, so can put a state that dispersion binds, as it does a large adsorbed molecule, far too high. The methods' agreement is therefore also counted without it."}, {"for": ["NH₃"], "about": "Plane-wave PAW DFT on slabs in the DFT code, with no zero-point terms. A learned potential proposed the structures, r²SCAN+rVV10 converged them, and any other method is a single point on those. This sort of step missed our check against measurements. Against 4 measured apparent activation energies, of silanes with silica's OH and of water with Al–CH₃, with zero-point terms added, r²SCAN+rVV10 was off by 0.27 eV on average (31% of their mean size), and too low in 2. On the same structures the error was 0.26 eV (30%) in HSE06-D3(BJ), 0.28 eV (33%) in rev-vdW-DF2, 0.48 eV (56%) in RPBE. Of 5 differences over 0.3 eV between those cases, r²SCAN+rVV10 had the right sign in 3, and was off by 0.45 eV (55%) on average. One reference was measured in supercritical CO₂, and one is our slope through two measured rates. No barrier of a metal precursor, or on a nitride, was checked. As a rough test of energies, one molecule's ligand exchanges in r²SCAN+rVV10 released this share of a whole cycle's measured heat, which includes the film's condensation: 72% for Al₂O₃. RPBE has no dispersion term, so can put a state that dispersion binds, as it does a large adsorbed molecule, far too high. The methods' agreement is therefore also counted without it. A value “on a cluster” is a hybrid's on the slab, corrected to the named method on a cluster that is cut from it, and so isn't independent of that hybrid's."}], "members": [{"member": "H₂O", "note": "Its own record lists a doubt.", "r²SCAN+rVV10": 0.12, "HSE06-D3(BJ)": 0.19, "rev-vdW-DF2": 0.1, "RPBE": 0.1, "ωB97M-V": 0.13}, {"member": "NH₃", "note": "Its own record lists a doubt. Its path starts with a bond already parted, so its barrier may be only a later part's.", "r²SCAN+rVV10": 0.74, "CCSD(T) on a cluster": 0.75, "HSE06-D3(BJ)": 0.75, "rev-vdW-DF2": 0.67, "RPBE": 0.68, "ωB97M-V": 0.75}], "agreement": {"margin": 0.03, "all methods but RPBE and CCSD(T) on a cluster": {"on_each_member's_sign": {"agree": 2, "disagree": 0}, "on_each_pair's_order": {"agree": 1, "disagree": 0}}, "all methods": {"on_each_member's_sign": {"agree": 2, "disagree": 0}, "on_each_pair's_order": {"agree": 1, "disagree": 0}}, "HSE06-D3(BJ) against r²SCAN+rVV10": {"on_each_member's_sign": {"agree": 2, "disagree": 0}, "on_each_pair's_order": {"agree": 1, "disagree": 0}, "mean_difference": 0.04, "mean_absolute_difference_as_percent_of_the_mean_size": 9.3, "mean_absolute_difference_in_changes_between_members_as_percent_of_their_mean_size": 9.7}, "rev-vdW-DF2 against r²SCAN+rVV10": {"on_each_member's_sign": {"agree": 2, "disagree": 0}, "on_each_pair's_order": {"agree": 1, "disagree": 0}, "mean_difference": -0.045, "mean_absolute_difference_as_percent_of_the_mean_size": 10.5, "mean_absolute_difference_in_changes_between_members_as_percent_of_their_mean_size": 8.1}, "ωB97M-V against r²SCAN+rVV10": {"on_each_member's_sign": {"agree": 2, "disagree": 0}, "on_each_pair's_order": {"agree": 1, "disagree": 0}, "mean_difference": 0.01, "mean_absolute_difference_as_percent_of_the_mean_size": 2.3, "mean_absolute_difference_in_changes_between_members_as_percent_of_their_mean_size": 0.0}, "RPBE against r²SCAN+rVV10": {"on_each_member's_sign": {"agree": 2, "disagree": 0}, "on_each_pair's_order": {"agree": 1, "disagree": 0}, "mean_difference": -0.04, "mean_absolute_difference_as_percent_of_the_mean_size": 9.3, "mean_absolute_difference_in_changes_between_members_as_percent_of_their_mean_size": 6.5}}}]}